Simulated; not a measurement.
{"formula": "In7GaP8", "space_group": "F-43m", "property": "thermal expansion", "method": {"name": "the quasi-harmonic approximation to first order (Grüneisen's relation), by finite displacements in r²SCAN+rVV10", "program": "The DFT code for the forces and stresses, with our own scripts for the phonons and their sums", "known_error": "In our test of r²SCAN on 31 insulators without moments, mostly simple and all bonded in three dimensions, the mean coefficient near 300 K was typically 9% from the measured one, and nine in ten were within 20%."}, "notes": ["The phonons are frozen waves at 3 special wavevectors, in supercells of up to 64 atoms, with the crystal pulled and pushed by up to 0.8%.", "The modes and the stiffness are kept as at 0 K, so above 300 K a real crystal's coefficient usually rises further than these do.", "The full quasi-harmonic approximation, which lets the crystal soften as it swells and here, as a simplification, takes each frequency as a straight line in the strain, tends to overshoot in insulators.", "The listed modes are at the volume of 0 K, and their Grüneisen parameters are for pressure from all sides. A single mode's is less sure than a group's, above all at a low frequency.", "Left out are defects, melting and other changes of phase, and any anharmonicity beyond the modes' shift with strain.", "A mean coefficient is over the directions, and at one temperature unless a range is named. The bulk moduli are Reuss's bound. Those at 0 and 300 K are the static lattice's at those temperatures' volumes, so they have only the softening that comes from swelling. The modes are grouped by frequency, and their Grüneisen parameters are weighted by heat capacity. Those, the thermal pressures and any compliances are at the volume of 0 K with zero-point motion, and the mean coefficient is the thermal pressure over three times the modulus there.", "Wavevectors q are in the reciprocal axes of the conventional cell."], "caution": "The crystal's structure or ground state is in some doubt; see the notes after the results.", "values": {"mean_linear_expansion_at_300_K_1e-6_per_K": 4.6, "mean_linear_expansion_by_temperature_1e-6_per_K": {"100 K": 1.1, "200 K": 3.7, "300 K": 4.6, "400 K": 5.0, "500 K": 5.2, "700 K": 5.4, "1000 K": 5.5, "1300 K": 5.6}, "mean_linear_expansion_from_300_to_1000_K_1e-6_per_K": 5.3, "fully_quasi_harmonic_expansion_at_300_K_1e-6_per_K": 4.7, "mean_gruneisen_parameter_at_300_K": 0.66, "mean_frequency_by_half_of_the_modes_cm-1": {"lower": 99, "upper": 323}, "gruneisen_parameter_by_half_of_the_modes": {"lower": 0.1, "upper": 1.4}, "part_of_mean_expansion_by_half_of_the_modes_1e-6_per_K": {"lower": 0.3, "upper": 4.3}, "thermal_pressure_at_300_K_MPa_per_K": 0.99, "zero_point_swelling_percent_of_volume": 0.4, "volume_at_300_K_Å3_per_atom": 24.93, "density_at_300_K_g_per_cm3": 4.67, "static_bulk_modulus_GPa": 72, "bulk_modulus_at_0_K_GPa": 71, "bulk_modulus_at_300_K_GPa": 71, "heat_capacity_at_constant_pressure_at_300_K_J_per_K_mol_atoms": 22.5, "specific_heat_at_300_K_J_per_g_K": 0.321, "calculated_wavevectors": [{"at": "q = (1/2, 0, 0)", "percent_of_zone": 25.0, "modes_as_cm-1_and_gruneisen_parameter": [[41, -0.1], [41, -0.1], [59, -1.1], [60, -1.1], [60, -1.3], [60, -1.3], [65, 1.2], [70, -0.8], [70, -0.8], [72, -0.6], [73, -0.2], [75, -0.5], [75, -0.5], [75, -0.6], [87, -0.2], [89, -0.4], [89, -0.4], [153, 0.9], [161, 0.9], [162, 0.9], [162, 0.9], [173, 1.09], [179, 1.1], [179, 1.1], [301, 1.34], [303, 1.4], [303, 1.4], [304, 1.54], [307, 1.59], [307, 1.59], [310, 1.3], [311, 1.37], [313, 1.39], [313, 1.39], [317, 1.35], [318, 1.33], [322, 1.38], [322, 1.38], [327, 1.38], [327, 1.38], [331, 1.43], [338, 1.26], [341, 1.21], [345, 1.26], [345, 1.26], [345, 1.28], [348, 1.18], [349, 1.22]]}, {"at": "q = (1/2, 1/2, 0)", "percent_of_zone": 50.0, "modes_as_cm-1_and_gruneisen_parameter": [[41, -0.6], [57, 0.1], [58, -1.0], [60, -1.0], [69, -0.2], [69, -0.3], [69, -0.7], [71, -0.6], [71, -0.8], [77, -0.3], [78, -0.5], [82, -0.3], [89, 0.1], [90, 0.1], [91, -0.1], [92, 0.6], [103, 0.4], [142, 1.0], [148, 1.0], [158, 1.0], [160, 1.0], [164, 1.1], [169, 1.1], [173, 1.12], [301, 1.34], [301, 1.36], [304, 1.53], [304, 1.39], [306, 1.59], [306, 1.57], [310, 1.33], [312, 1.43], [313, 1.34], [314, 1.35], [317, 1.36], [319, 1.36], [321, 1.35], [323, 1.37], [323, 1.37], [325, 1.36], [335, 1.42], [340, 1.26], [344, 1.22], [345, 1.25], [347, 1.26], [348, 1.17], [348, 1.28], [352, 1.26]]}, {"at": "W", "percent_of_zone": 25.0, "modes_as_cm-1_and_gruneisen_parameter": [[61, -0.5], [63, -0.4], [64, -0.3], [66, -0.4], [73, -0.3], [73, -0.2], [73, -0.4], [74, -0.1], [75, -0.3], [78, -0.3], [79, -0.2], [86, 0.1], [96, 0.0], [98, -0.1], [102, 0.2], [103, 0.3], [123, 1.1], [132, 1.1], [132, 1.1], [141, 1.1], [156, 1.1], [159, 1.1], [163, 1.2], [164, 1.2], [299, 1.32], [301, 1.42], [302, 1.35], [304, 1.6], [305, 1.58], [307, 1.46], [311, 1.35], [313, 1.38], [315, 1.35], [316, 1.37], [316, 1.41], [318, 1.32], [320, 1.38], [323, 1.37], [325, 1.36], [325, 1.36], [339, 1.16], [340, 1.51], [345, 1.19], [347, 1.19], [347, 1.2], [350, 1.27], [350, 1.28], [354, 1.26]]}]}, "structure": {"cell": {"a": 11.661}, "sites": [["In", "4a", 0, 0, 0], ["In", "24g", 0.0004, 0.25, 0.25], ["Ga", "4b", 0.5, 0.5, 0.5], ["P", "16e", 0.3804, 0.3804, 0.3804], ["P", "16e", 0.875, 0.875, 0.875]], "relaxed_in": "r²SCAN+rVV10", "starting_structure": "an ordered model of a disordered alloy, made by putting other elements into a structure from the Materials Project or the Crystallography Open Database and relaxing it with the learned potential PET-OMat"}, "ground_state": {"method": "r²SCAN+rVV10", "program": "dft", "energy_above_hull_meV_per_atom": 14, "magnetic_order": "none"}, "notes_on_the_results": {"notes": ["As a check, a set that samples the zone more coarsely (2 special wavevectors, in supercells of up to 32 atoms) gives a mean coefficient of 4.6 × 10⁻⁶/K and a mean Grüneisen parameter of 0.65. Both sets were chosen by the learned potentials PET-OMAD and PET-MAD, which give 4.0 and 4.8 × 10⁻⁶/K for the mean coefficient, on structures that the potentials relaxed and DFT didn't.", "In the coarser set of wavevectors, the Grüneisen parameters of the groups of modes differ by up to 0.01, and their mean frequencies by up to 1%.", "Modes with a negative Grüneisen parameter cancel 19% of what the rest adds to the mean coefficient. In the coarser set that share is 21%.", "In DFT the crystal has no imaginary mode at the wavevectors that were calculated for these numbers, near the volume that zero-point motion gives it. It is stable throughout the zone in the learned potentials PET-OMAD, PET-MAD and PET-OMat, on structures that the potentials relaxed and DFT didn't.", "A separate calculation of its harmonic spectrum, by frozen waves, found no imaginary mode at its own wavevectors.", "The remaining notes are on the crystal's structure and ground state.", "At its size, the gap in r²SCAN+rVV10 is typically 20 to 40% too narrow, by our tests, and can be under half the real one."]}, "run_times": {"this_property": ["The learned potential PET-OMAD, relaxation, and quasi-harmonic phonons in supercells (16-atom unit cell): 93 s on 4 vCPUs (AMD EPYC).", "The learned potential PET-MAD, relaxation, and quasi-harmonic phonons in supercells (16-atom unit cell): 2.2 min on 4 vCPUs (AMD EPYC).", "The learned potential PET-OMat, relaxation, and quasi-harmonic phonons in supercells (16-atom unit cell): 49 s on 4 vCPUs (Intel Xeon).", "r²SCAN+rVV10 single point, 12 runs (16 atoms, 4×4×4 k-mesh): 10 to 23 s each on 4 vCPUs (AMD EPYC), summing to 3.6 min.", "r²SCAN+rVV10 single point, 96 runs: from 20 s (32 atoms, 32 k-points) to 2.1 min (64 atoms, 18 k-points) on 16 vCPUs (AMD EPYC), summing to 90 min.", "Together these used 25 vCPU-hours."]}}